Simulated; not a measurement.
{"formula": "Tb3Mn3Ga2Si", "space_group": "P-62m", "property": "surface energy and work function", "of": {"face": "(0 0 0 1)", "terminations": ["Tb3Si, with Mn3Ga2 at 2.08 Å beneath it as cut", "Mn3Ga2, with Tb3Si at 2.08 Å beneath it as cut"]}, "method": {"name": "r²SCAN on a slab", "program": "our DFT code", "known_error": "In our r²SCAN tests on four faces of Fe and Ni, work functions were 0.25 to 1.0 eV too low, and Fe's mean surface energy matched measurement; other magnets' are untested."}, "notes": ["The slab was started in the crystal's magnetic order, and no other was tried at the face.", "The surface stress is rough: in our test on one face of a metal, it went from 0.8 to 1.9 N/m with the mesh and the thickness.", "The moments are sizes, for each element's outermost atoms, however deep those lie. Each is within a sphere whose radius is about 0.4 of its atom's shortest bond, so a change in that bond at the face changes the value by that alone.", "The slab's two sides differ, so its energy and stress are their means, and any pair of numbers is in the order of the terminations.", "The slab is bare and stoichiometric. A learned potential (PET-OMat) chose its cut and starting positions, from which r²SCAN relaxed it, with its middle held. A reconstruction may have been missed, and no other thickness was tried.", "The remaining notes are on the crystal's structure and ground state.", "Tb is calculated as trivalent, with its 4f electrons held in the core, so their moment and levels are left out. Its PAW file is pslibrary's, regenerated with an added f projector that was set by agreement with VASP.", "r²SCAN can give a metal moments that are too large, or that the real one lacks, and can choose the wrong order.", "r²SCAN's large moments on Mn made several metals' volumes over 5% too large in our tests."], "caution": "The crystal's structure or ground state is in some doubt; see the notes after the results.", "structure": {"cell": {"a": 7.107, "c": 4.157}, "sites": [["Tb", "3f", 0.4163, 0, 0], ["Mn", "3g", 0.7701, 0, 0.5], ["Ga", "2d", "1/3", "2/3", 0.5], ["Si", "1a", 0, 0, 0]], "relaxed_in": "r²SCAN", "starting_structure": "a calculated one from the Materials Project", "slab": {"atoms": 54, "thickness_A": 12.5, "surface_cell": {"a": 7.14, "b": 12.25, "gamma": 89.5}}}, "values": {"mean_surface_energy_J_per_m2": 1.53, "work_function_eV": [3.4, 4.01], "mean_tensile_surface_stress_averaged_over_directions_N_per_m": 0.7, "outer_atoms_move_out_from_slab_middle_A": [{"Tb": -0.04, "Si": -0.13}, {"Mn": -0.18, "Ga": -0.09}], "moment_within_spheres_of_topmost_atoms_μB": [{"Mn": 3.82}, {"Mn": 3.99}], "their_moment_within_spheres_in_the_crystal_μB": [{"Mn": 3.88}, {"Mn": 3.88}]}, "ground_state": {"method": "r²SCAN", "program": "our DFT code", "energy_above_hull_meV_per_atom": 30, "magnetic_order_without_4f_moments": "antiferromagnetic"}, "notes_on_the_results": {"notes": ["The cut breaks 20.6 Tb–Mn (3.25 to 3.33 Å), 13.7 Tb–Ga (2.97 to 2.99 Å) and 6.9 Mn–Si (2.62 to 2.66 Å) bonds per nm², for the two new faces together.", "The remaining notes are on the crystal's structure and ground state.", "The crystal lies 30 meV per atom above another structure of this formula, one from the Materials Project in space group P-6.", "A non-collinear magnetic order, of which none was calculated, is likely to be lower.", "In its magnetic order, a distortion strains the crystal by up to 0.7% and shifts atoms by up to 0.03 Å, which is averaged out in the structure that is given."]}, "run_times": {"this_property": ["The learned potential PET-OMat, first guess at the structure, which DFT may not use (18 atoms): 7 s on 4 vCPUs (Intel Xeon).", "The learned potential PET-OMat, screening and relaxations of candidate slabs, 4 runs: from 41 s (at most 96 atoms, 1 face) to 2.7 min (at most 116 atoms, 2 faces) on 16 vCPUs (AMD EPYC), summing to 7.6 min.", "Our DFT code, r²SCAN relaxation in a fixed cell, 4 runs (spin-polarised, cell with vacuum): from 67 s (18 atoms, 54 k-points, 6 steps) to 5.3 min (36 atoms, 27 k-points, 10 steps) on 16 vCPUs (AMD EPYC), summing to 14 min.", "Our DFT code, r²SCAN single point, 8 runs (spin-polarised): from 1.7 min (18 atoms, 104 k-points, cell with vacuum) to 17 min (54 atoms, 40 k-points, cell with vacuum) on 16 vCPUs, summing to 45 min.", "Together these used 18 vCPU-hours.", "These runs were for 4 cuts of its faces together."]}}